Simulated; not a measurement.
{"molecule": "Ti(MeCp)Cl3", "what": "The cross section and rate for the ionisation of trichloro(methylcyclopentadienyl)titanium by electrons, with its polarisability, in the gas", "formula": "C6H7Cl3Ti", "ligands": {"MeCp": "methylcyclopentadienyl"}, "about": "Each species is calculated as one molecule in vacuum, in its lowest form found. Molecules are chosen to fill series, and some have never been made.", "series": ["The ions of TiCl3X, in the gas", "The ions of Ti(MeCp)X3, in the gas"], "method": {"structure": "The lowest form found of the neutral, a singlet, from starts that the learned potential OrbMol-v2 proposed. It was relaxed in ωB97X-D3(BJ), in PySCF.", "cross_section": "The binary-encounter-Bethe (BEB) model of Kim and Rudd (Phys. Rev. A 50, 3954), a formula with no fitted constant, on the binding and kinetic energies of Hartree–Fock orbitals from PySCF 2.15.1. Those are in def2-TZVP. The level with the largest share (98%) of the orbital that ωB97X-D3(BJ)'s ion lacks is moved to ωB97M-V's vertical ionisation energy, as is any that lies above that, and the others keep Hartree–Fock's energies, which are often too deep. The rates depend strongly on those levels, so they're rougher than the peak. It's the total over all the ions that a collision gives, but leaves out excitation followed by autoionisation. Orbitals of like energies are listed together. Atoms beyond Ne have that basis uncontracted, and SBKJC core potentials, after Huo and Kim (Chem. Phys. Lett. 319, 576). Ionisation from those cores is left out.", "on_G₀W₀'s_levels": "The same sum, on ωB97X-D3(BJ)'s orbitals in that basis, with their binding energies from PySCF's G₀W₀ (density-fitted, by analytic continuation), and with no level moved. Each estimates a band of the photoelectron spectrum, without spin–orbit coupling, though beyond about 20 eV a real band often breaks up into satellites. Levels that DFT puts deeper than 40 eV only keep DFT's energies, and are marked so. A level's make-up is Löwdin's, in the free atoms' orbitals.", "dipole_and_polarisability": "ωB97M-V without its VV10 term, in PySCF, with all electrons in x2c-TZVPPall and diffuse functions. The polarisability is the electronic part alone, from the dipole in small static fields."}, "checks_against_measurements": ["On 1 measured peak cross section of a transition metal's compound, BEB on Hartree–Fock's levels is off by 0.30 Å² (2.0%), but that is too few to judge. BEB on G₀W₀'s levels is off by 9.7%.", "The rates, and the cross sections away from the peak, aren't checked.", "On 23 measured first photoelectron bands of transition metals' compounds (mostly closed shells), G₀W₀ is off by a mean of 0.25 eV (2.6%) and at most 0.7 eV, which passes the limit of 5% that was set beforehand. Their deeper levels aren't checked.", "On 16 measured polarisabilities (of hydrides, halides, three metallocenes and OsO4), ωB97M-V is off by a mean of 0.31 Å³ (3.6%), which passes the limit of 6% that was set beforehand, as do its trends. It had no case like this one, so this counts as unchecked."], "vertical_ionisation_energy_eV": {"ωB97M-V": 9.45, "PBE0-D3(BJ)": 9.24, "r²SCAN-D4": 9.05, "B2GP-PLYP-D3(BJ)": 9.41}, "Hartree–Fock_orbitals_[binding_eV,kinetic_eV,electrons]": [[10.0, 35.3, 2, "moved to the ionisation energy"], [10.2, 33.7, 2], [11.6, 24.2, 2], [12.5, 25.1, 4], [12.9, 24.8, 4], [13.1, 24.2, 2], [13.7, 25.0, 2], [13.7, 31.8, 4], [14.6, 34.3, 2], [15.3, 38.6, 2], [15.5, 26.2, 2], [16.0, 35.7, 2], [16.3, 34.4, 2], [16.7, 30.1, 2], [17.0, 24.5, 2], [19.7, 31.6, 2], [21.0, 33.2, 2], [21.6, 35.6, 2], [25.6, 39.0, 2], [27.6, 41.5, 2], [28.6, 19.9, 2], [28.8, 15.8, 4], [28.9, 35.3, 2], [33.6, 38.5, 2], [53.7, 66.4, 6], [84.1, 37.7, 2], [306.9, 435.9, 12]], "BEB_cross_section_Å²": {"10 eV": 0.0762, "12 eV": 0.635, "15 eV": 2.92, "20 eV": 8.34, "30 eV": 16.2, "50 eV": 22.8, "70 eV": 24.3, "100 eV": 23.7, "200 eV": 18.8, "500 eV": 11.0, "1000 eV": 6.67}, "its_peak": {"eV": 75, "Å²": 24.3}, "BEB_rate_coefficient_for_Maxwellian_electrons_m³_per_s": {"kT = 2 eV": {"value": 4.7e-16, "with_the_methods'_highest_and_lowest_ionisation_energies": [4.7e-16, 5.1e-16]}, "kT = 3 eV": {"value": 4.2e-15, "with_the_methods'_highest_and_lowest_ionisation_energies": [4.2e-15, 4.4e-15]}, "kT = 5 eV": {"value": 2.9e-14, "with_the_methods'_highest_and_lowest_ionisation_energies": [2.9e-14, 3e-14]}, "kT = 10 eV": {"value": 1.6e-13, "with_the_methods'_highest_and_lowest_ionisation_energies": [1.6e-13, 1.6e-13]}}, "on_G₀W₀'s_levels": {"G₀W₀_levels_[binding_eV,kinetic_eV,electrons,make-up]": [[9.7, 35.0, 4, "52% C 2p, 38% Cl 3p"], [10.8, 24.6, 2, "100% Cl 3p"], [11.5, 26.4, 4, "70% Cl 3p, 22% C 2p"], [12.0, 27.2, 6, "78% Cl 3p"], [12.4, 30.4, 4, "82% Cl 3p"], [12.4, 35.6, 2, "78% Cl 3p"], [13.4, 35.2, 2, "69% C 2p, 28% H 1s"], [13.8, 39.3, 2, "85% C 2p"], [14.2, 27.2, 2, "67% C 2p, 20% H 1s"], [14.4, 36.5, 2, "74% C 2p, 22% H 1s"], [14.7, 35.4, 2, "69% C 2p, 27% H 1s"], [15.3, 30.4, 2, "64% C 2p, 30% H 1s"], [15.4, 25.5, 2, "77% C 2p"], [17.7, 33.3, 2, "60% C 2p, 21% H 1s"], [18.7, 32.8, 2, "53% C 2p, 24% H 1s"], [19.1, 36.3, 2, "52% C 2p, 24% C 2s"], [22.3, 40.0, 2, "45% C 2s, 29% C 2p"], [23.6, 42.3, 2, "53% C 2s, 29% C 2p"], [24.1, 16.0, 4, "88% Cl 3s"], [24.2, 24.0, 2, "64% Cl 3s"], [24.6, 32.1, 2, "40% C 2s, 29% Cl 3s"], [28.2, 39.2, 2, "63% C 2s, 24% C 2p"], [46.1, 65.3, 6, "98% Ti 3p", "DFT's"], [71.4, 37.1, 2, "97% Ti 3s", "DFT's"], [280.8, 435.4, 12, "99% C 1s", "DFT's"]], "BEB_cross_section_Å²": {"10 eV": 0.0916, "12 eV": 0.931, "15 eV": 4.43, "20 eV": 10.9, "30 eV": 19.8, "50 eV": 26.8, "70 eV": 28.1, "100 eV": 27.2, "200 eV": 21.3, "500 eV": 12.4, "1000 eV": 7.47}, "its_peak": {"eV": 71, "Å²": 28.2}, "BEB_rate_coefficient_for_Maxwellian_electrons_m³_per_s": {"kT = 2 eV": 6.8e-16, "kT = 3 eV": 5.8e-15, "kT = 5 eV": 3.9e-14, "kT = 10 eV": 2e-13}, "agreement": "Its first level, at 9.57 eV, is 1% above ωB97M-V's vertical ionisation energy. Its peak is 16% above that on Hartree–Fock's levels, and its rate at kT = 3 eV is 40% above theirs."}, "in_ωB97M-V": {"dipole_moment_D": 4.9, "mean_polarisability_Å³": 21.1}, "atoms_in_ωB97X-D3(BJ)_Å": "Ti 0.000 0.000 0.000; C -0.176 2.316 -0.132; C 0.695 1.884 -1.170; C 0.443 1.984 -2.645; C 1.840 1.316 -0.544; C 1.662 1.371 0.857; C 0.410 1.991 1.113; H -1.159 2.761 -0.280; H 0.831 2.939 -3.035; H 0.941 1.164 -3.182; H -0.634 1.936 -2.861; H 2.678 0.855 -1.064; H 2.334 0.957 1.608; H -0.043 2.134 2.093; Cl -0.063 -1.039 1.950; Cl -2.111 0.032 -0.669; Cl 0.927 -1.473 -1.369", "run_times": ["ωB97X-D3(BJ) relaxations of a neutral species, with its vibrations, and its single points in four functionals and with spin–orbit coupling, and its ions at that structure, its Hartree–Fock orbitals and its dipole in small fields, in PySCF (17 atoms): 1,652 s on 8 vCPUs (AMD EPYC).", "ωB97X-D3(BJ) single points of a neutral and its cation, with the neutral's Hartree–Fock orbitals and G0W0 levels, in PySCF (17 atoms): 401 s on 8 vCPUs (AMD EPYC)."]}